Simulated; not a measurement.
{"formula": "K2Pb2US6", "space_group": "C2/m", "property": "electric field gradients and quadrupole couplings", "method": {"name": "r²SCAN+rVV10", "program": "dft", "known_error": "In our tests on 74 crystals, 83 quadrupole couplings of various elements lay typically 10% from the measured ones, and within 25% four times in five, though small ones can be far off."}, "notes": ["The gradients are for atoms at rest. Vzz is the tensor's principal value of largest size. A coupling is the size of eQVzz/h, for the isotope's tabulated quadrupole moment Q (Stone, IAEA, INDC(NDS)-0833, 2021). A site's number counts its element's sites in the structure's order. The gradients are calculated with harder PAW data than usual, which can change the gradients at elements other than U by about a tenth.", "Spin–orbit coupling is left out, which can move the gradients at and beside Pb and U. In our tests it moved some heavy elements' by next to nothing, and Bi's in Bi₂Se₃ by over half.", "The remaining notes are on the crystal's structure and ground state.", "Without spin–orbit coupling, the gap in r²SCAN+rVV10 of a compound of Pb, Bi or Po can be far wider than the real one, as it is in PbTe and Bi₂Te₃.", "With spin–orbit coupling a gap in r²SCAN+rVV10 is usually too narrow, so it needn't be nearer the real one than the gap without."], "values": {"sites": {"K": {"Vzz_1e21_V_per_m2": -1.09, "asymmetry": 0.72, "isotope": "39K", "quadrupole_coupling_size_MHz": 1.58, "highest_NQR_line_MHz": 0.858}, "Pb": {"Vzz_1e21_V_per_m2": 5.19, "asymmetry": 0.37}, "U": {"Vzz_1e21_V_per_m2": 8.64, "asymmetry": 0.27, "Vzz_axis": "at 57° to its shortest bond (to S)"}, "S1": {"Vzz_1e21_V_per_m2": -2.77, "asymmetry": 0.42, "isotope": "33S", "quadrupole_coupling_size_MHz": 4.64, "highest_NQR_line_MHz": 2.39}, "S2": {"Vzz_1e21_V_per_m2": -3.09, "asymmetry": 0.35, "isotope": "33S", "quadrupole_coupling_size_MHz": 5.19, "highest_NQR_line_MHz": 2.65}}}, "structure": {"cell": {"a": 7.282, "b": 12.221, "c": 7.621, "beta": 109.34}, "sites": [["K", "4g", 0, 0.1799, 0], ["Pb", "4h", 0, 0.3331, 0.5], ["U", "2c", 0, 0, 0.5], ["S", "4i", 0.2142, 0, 0.2955], ["S", "8j", 0.2194, 0.1495, 0.7044]], "relaxed_in": "r²SCAN+rVV10", "starting_structure": "a calculated one from the Alexandria database"}, "ground_state": {"method": "r²SCAN+rVV10", "program": "dft", "energy_above_hull_meV_per_atom": 39, "magnetic_order": "none"}, "run_times": {"this_property": ["r²SCAN+rVV10 single point with electric field gradients (11 atoms, 135 k-points, 800 eV cutoff): 79 s on 16 vCPUs (Intel Xeon)."]}}